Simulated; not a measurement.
{"step": "RuO(CH3)F3* + H* → RuOF3* + CH4*", "face": "Ru(0001)", "about": "Part of a network of reactions for the thermal atomic layer deposition of Ru on itself. The slab was cut from the crystal at rev-vdW-DF2's lattice (a = 2.711, c = 4.276 Å), and is 6.4 Å thick, with its lowest 50% of atoms held. In rev-vdW-DF2's tests of this slab with Cl, CO and an adatom, a finer k-mesh than the energies' moved an energy of adsorption by up to 0.01 eV (0.5%), a wider cell (where the site was the same) by 0.01 eV (0.6%), and more held layers by 0.07 eV (3.3%), where the percentages are of those energies' mean size.", "method": "Plane-wave PAW DFT in our DFT code. rev-vdW-DF2 made the structures and vibrations, from starts that learned potentials proposed, and r²SCAN+rVV10, optB88-vdW and RPBE are single points on those structures. optB88-vdW is close kin to rev-vdW-DF2, so their agreement shows little, and RPBE has no dispersion, so it binds large fragments too weakly. A star marks what is adsorbed. Each fragment is alone in its cell on a clean face, where a film that grows is crowded and rough. Energies are electronic, with no zero-point energy unless they say so. The slab is Ru64, with its lowest 32 atoms held, in a cell of 1.02 nm² by 25 Å, with a dipole correction. Its k-mesh is 2×2 shifted for structures and 3×3 shifted for energies, which are extrapolated from a Gaussian smearing of 0.2 eV. Each energy had a search for lower electronic states. rev-vdW-DF2's also tested for a magnet, and the other methods have spin only where it found one. Wavenumbers are with the slab held still, so by the reduced mass the stretch of a bond to one of its atoms is too low, by up to about half where that atom is much the lighter. Reactants and products are each at their lowest found, and apart, from runs that aren't among those timed here. Atoms count as bonded within 1.22 times the sum of their covalent radii plus 0.1 Å, and hollows of different stacking aren't told apart.", "search": "The learned potential PET-MAD began 18 scans and 40 guesses with the bonds half made, and refined the lowest, which it also tried at 24 other places. Another learned potential climbed from 32 copies of the lowest tops. DFT tried 2 of the lowest paths, and a lower one may exist. Moves between sites and conformers are taken to be faster than the step. One calculator jumped between all these structures, which is the likely cause of any warning on its trajectory's energy.", "known_errors": ["Against 15 barriers of small molecules on Ru, Rh, Ir and NiAl, derived from measurements (three are those of functionals that match molecular beams, one of them RPBE), the mean absolute error was 0.41 eV (46% of the mean size) in rev-vdW-DF2, 0.50 (55%) in r²SCAN+rVV10, 0.35 (39%) in optB88-vdW and 0.16 (18%) in RPBE. On average rev-vdW-DF2 put the 7 from the gas 0.56 eV (77%) too low, the 5 splittings on the surface 0.29 eV (31%) too low and the 3 recombinations 0.28 eV (22%) too high. In rev-vdW-DF2, 29 differences between them of over 0.2 eV (0.87 on average) were 58% off, and 86% had the right sign. So rev-vdW-DF2 missed our pass mark (0.2 eV and 25%, with differences under 50% off and 85% right in sign). RPBE met it. Trends between faces are barely tested. No measured case had a halogen, a precursor or a large ligand, or was on Mo or a silicide.", "In all 26 whole reactions that were checked against tabulated enthalpies (of metal halides, carbonyls and RuO₄), all four methods put the way from the gaseous precursor to the film too far uphill, by a mean 1.6 to 1.9 eV a molecule (47% to 57% of the mean size). Their spread doesn't show this error, and how it's shared among the steps is unknown.", "A random 162 steps were searched again on PET-MAD alone, about three times as hard and from another seed. In rev-vdW-DF2 its top was over 0.1 eV lower (about 14% of a typical barrier) in 24, and that much higher in 11. Only 10 of the lower ones were converged saddles that lead to the products, and those were at most 0.5 eV lower.", "As a test of the program alone, VASP made r²SCAN+rVV10 single points on the same structures for 1099 steps of smaller fragments without spin. Its barriers differed from our DFT code's by a mean 0.004 eV (0.6% of their mean size), and by at most 0.03."], "outcome": "The top is a saddle that was converged on DFT's forces, with a negative curvature along its mode. DFT relaxations from its two sides gave the structures before and after it. Those could stop at 0.05 eV/Å, so either may be a shelf and no true minimum. The saddle's mode hardly changes the reacting Ru–C or C–H distance, so it's mainly another motion, such as a turn, a slide or an approach to the slab.", "top_above_the_reactants_eV": {"rev-vdW-DF2": 1.28, "r²SCAN+rVV10": 1.3, "optB88-vdW": 1.09, "RPBE": 1.14, "range": "0.21 eV, 17% of their mean size (0.21 eV without RPBE)"}, "reaction_energy_eV": {"rev-vdW-DF2": 0.03, "r²SCAN+rVV10": 0.12, "optB88-vdW": -0.15, "RPBE": -0.59, "range": "0.71 eV, 319% of their mean size (0.27 eV without RPBE)", "signs": "differ"}, "rates": {"about": "By transition-state theory, at kT/h over the highest in free energy of the top and the two sides, with no tunnelling, diffusion or count of equivalent paths. Where two fragments meet, a constant is per site, and is to be multiplied by both coverages. The adsorbate's atoms vibrate harmonically on a rigid slab, with imaginary modes and those under 50 cm⁻¹ raised to that, which understates the entropy of what is loosely bound.", "°C": [200, 300, 400], "forward": {"rev-vdW-DF2_zero_point_change_to_the_top_eV": 0.08, "rev-vdW-DF2_prefactor_over_the_top_at_300_°C_per_s": "1.6e+13", "log10_rate_constant_per_s": {"rev-vdW-DF2": [-1.3, 1.3, 3.1], "r²SCAN+rVV10": [-1.5, 1.1, 2.9], "optB88-vdW": [0.7, 3.0, 4.5], "RPBE": [0.2, 2.5, 4.1], "range": [2.2, 1.9, 1.6], "range_without_RPBE": [2.2, 1.9, 1.6]}}, "backward": {"rev-vdW-DF2_zero_point_change_to_the_top_eV": -0.06, "rev-vdW-DF2_prefactor_over_the_top_at_300_°C_per_s": "3.4e+09", "log10_rate_constant_per_s": {"rev-vdW-DF2": [-3.1, -0.9, 0.6], "r²SCAN+rVV10": [-2.4, -0.4, 1.1], "optB88-vdW": [-3.0, -0.9, 0.6], "RPBE": [-8.2, -5.2, -3.0], "range": [5.8, 4.8, 4.1], "range_without_RPBE": [0.7, 0.5, 0.5]}}}, "in_rev-vdW-DF2": {"apart": {"RuO(CH3)F3*": "Ru to 3 Ru; C to 1 Ru; H to 1 Ru; F to 1 Ru (×2); O to 3 Ru", "H*": "H to 3 Ru", "RuOF3*": "Ru to 2 Ru; F to 1 Ru (×2); O to 1 Ru", "CH4*": "no bond to the slab"}, "along_the_path": {"before": {"eV_against_the_top_on_the_structures_mesh": -0.11, "parting_Ru1–C2_Å": 2.07, "forming_C2–H10_Å": 2.31, "bonded": "Ru to 1 Ru; F to 2 Ru; F to 1 Ru (×2); O to 3 Ru"}, "top": {"eV_against_the_top_on_the_structures_mesh": 0.0, "parting_Ru1–C2_Å": 2.1, "forming_C2–H10_Å": 2.08, "bonded": "Ru to 1 Ru; F to 1 Ru (×2); O to 3 Ru"}, "after": {"eV_against_the_top_on_the_structures_mesh": -1.16, "parting_Ru1–C2_Å": 2.86, "forming_C2–H10_Å": 1.11, "bonded": "Ru to 3 Ru; F to 1 Ru (×3); O to 2 Ru"}}, "at_the_top": {"bonds_to_the_slab_Å": {"Ru1–Ru(s)": [2.52], "F6–Ru(s)": [2.07], "F7–Ru(s)": [2.19], "O9–Ru(s)": [2.03, 2.1, 2.13]}, "own_bonds_Å": {"Ru1–C2": 2.1, "Ru1–F6": 2.13, "Ru1–F7": 2.02, "Ru1–F8": 2.15, "Ru1–O9": 2.04, "Ru1–H10": 1.57}, "bader_charge_e": -1.68, "bader_charges_e": {"Ru1": 1.21, "C2": -0.15, "F6": -0.64, "F7": -0.62, "F8": -0.66, "O9": -0.89}, "work_function_eV": {"clean": 5.3, "with_it": 5.35}, "d_band_centre_of_the_bonded_atoms_when_clean_eV": -1.46, "largest_move_of_a_slab_atom_Å": 0.1, "wavenumbers_cm-1": "37i 60 81 104 108 127 165 195 205 224 259 301 325 344 382 407 423 440 492 520 700 753 884 1153 1372 1395 2082 2946 3049 3077", "structure_Å": "Ru1 0.00 0.00 2.37; C2 -0.52 -0.81 4.24; H3 -0.75 0.03 4.91; H4 -1.42 -1.40 4.00; H5 0.27 -1.44 4.66; F6 -2.07 -0.43 2.07; F7 -0.64 1.91 2.21; F8 0.56 -2.05 2.04; O9 1.66 0.56 1.33; H10 1.10 0.24 3.47; Ru(s) 0.44 -0.22 -0.10; Ru(s) -2.29 -0.22 0.02; Ru(s) -0.93 2.19 0.06; Ru(s) 3.18 -0.22 0.05; Ru(s) 1.81 2.21 0.04"}}, "run_times": ["a search for a fragment's poses with the learned potential PET-MAD (73 atoms): 730 s on 16 vCPUs (Intel Xeon).", "a search for a step's saddles with the learned potential PET-MAD (74 atoms): 1,906 s on 16 vCPUs (AMD EPYC).", "rev-vdW-DF2 search for a saddle and its ends in our DFT code, with the learned potential PET-MAD choosing the steps (74 atoms): 1,071 s on 16 vCPUs (AMD EPYC).", "rev-vdW-DF2 relaxation of a slab in our DFT code (64 atoms): 29 s on 16 vCPUs (AMD EPYC).", "rev-vdW-DF2 single point on a slab in our DFT code, with a search for lower electronic states, 3 runs (64 to 74 atoms): 18 to 319 s each on 16 vCPUs (AMD EPYC).", "r²SCAN+rVV10 single point on a slab in our DFT code, with a search for lower electronic states, 2 runs (64 to 74 atoms): 115 to 996 s each on 16 vCPUs (AMD EPYC, Intel Xeon).", "optB88-vdW single point on a slab in our DFT code, with a search for lower electronic states, 2 runs (64 to 74 atoms): 35 to 99 s each on 16 vCPUs (AMD EPYC, Intel Xeon).", "RPBE single point on a slab in our DFT code, with a search for lower electronic states, 2 runs (64 to 74 atoms): 31 to 73 s each on 16 vCPUs (AMD EPYC).", "searches for saddles and their ends with a learned potential, and not DFT (74 atoms): 47 s on one shared H100.", "rev-vdW-DF2 force constants of an adsorbate by finite differences in our DFT code, 2 runs (74 atoms): 509 to 513 s each on 16 vCPUs (AMD EPYC)."]}